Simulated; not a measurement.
{"step": "CHOH* → CH* + OH*", "face": "TiN(100)", "about": "Part of a network of reactions for the thermal atomic layer deposition of TiN on itself. The slab was cut from the crystal at rev-vdW-DF2's lattice (a = 4.230 Å), and is 6.4 Å thick, with its lowest 50% of atoms held and N and Ti outermost. In rev-vdW-DF2 it had the lowest surface energy of 6 endings with the film's own formula, of 6 low-index faces that aren't polar, each in its smallest cell. In rev-vdW-DF2's tests of this slab with Cl, CO and an adatom, a finer k-mesh than the energies' moved an energy of adsorption by up to 0.03 eV (1.4%), a wider cell (where the site was the same) by 0.010 eV (0.5%), and more held layers by 0.12 eV (6.2%), where the percentages are of those energies' mean size. Its low work function can bring the program's warning of density in the vacuum, but 7.5 Å more vacuum moved the energies of NH₃, NH₂ and Br by under 0.001 eV (0.1% of their binding). Vibrations are taken on a rigid slab, so by the reduced mass the stretch of a bond to one of its N, other than H's, can be a quarter or more too low.", "method": "Plane-wave PAW DFT in our DFT code. rev-vdW-DF2 made the structures and vibrations, from starts that learned potentials proposed, and r²SCAN+rVV10, optB88-vdW and RPBE are single points on those structures. optB88-vdW is close kin to rev-vdW-DF2, so their agreement shows little, and RPBE has no dispersion, so it binds large fragments too weakly. A star marks what is adsorbed. Each fragment is alone in its cell on a clean face, where a film that grows is crowded and rough. Energies are electronic, with no zero-point energy unless they say so. The slab is Ti48N48, with its lowest 48 atoms held, in a cell of 1.07 nm² by 22.5 Å, with a dipole correction. Its k-mesh is 2×2 shifted for structures and 3×3 for energies, which are extrapolated from a Gaussian smearing of 0.2 eV. Each energy had a search for lower electronic states. rev-vdW-DF2's also tested for a magnet, and the other methods have spin only where it found one. Wavenumbers are with the slab held still, so by the reduced mass the stretch of a bond to one of its atoms is too low, by up to about half where that atom is much the lighter. Reactants and products are each at their lowest found, and apart, from runs that aren't among those timed here. Atoms count as bonded within 1.22 times the sum of their covalent radii plus 0.1 Å, and hollows of different stacking aren't told apart.", "search": "The learned potential PET-MAD began 18 scans and 40 guesses with the bonds half made, and refined the lowest, which it also tried at 24 other places. Another learned potential climbed from 32 copies of the lowest tops. DFT tried 1 of the lowest paths, and a lower one may exist. Moves between sites and conformers are taken to be faster than the step. One calculator jumped between all these structures, which is the likely cause of any warning on its trajectory's energy.", "known_errors": ["Against 15 barriers of small molecules on Ru, Rh, Ir and NiAl, derived from measurements (three are those of functionals that match molecular beams, one of them RPBE), the mean absolute error was 0.41 eV (46% of the mean size) in rev-vdW-DF2, 0.50 (55%) in r²SCAN+rVV10, 0.35 (39%) in optB88-vdW and 0.16 (18%) in RPBE. On average rev-vdW-DF2 put the 7 from the gas 0.56 eV (77%) too low, the 5 splittings on the surface 0.29 eV (31%) too low and the 3 recombinations 0.28 eV (22%) too high. In rev-vdW-DF2, 29 differences between them of over 0.2 eV (0.87 on average) were 58% off, and 86% had the right sign. So rev-vdW-DF2 missed our pass mark (0.2 eV and 25%, with differences under 50% off and 85% right in sign). RPBE met it. Trends between faces are barely tested. No measured case had a halogen, a precursor or a large ligand, or was on Mo or a silicide.", "A random 162 steps were searched again on PET-MAD alone, about three times as hard and from another seed. In rev-vdW-DF2 its top was over 0.1 eV lower (about 14% of a typical barrier) in 24, and that much higher in 11. Only 10 of the lower ones were converged saddles that lead to the products, and those were at most 0.5 eV lower.", "As a test of the program alone, VASP made r²SCAN+rVV10 single points on the same structures for 1099 steps of smaller fragments without spin. Its barriers differed from our DFT code's by a mean 0.004 eV (0.6% of their mean size), and by at most 0.03."], "outcome": "The top is a saddle that was converged on DFT's forces, with a negative curvature along its mode. DFT relaxations from its two sides gave the structures before and after it. Those could stop at 0.05 eV/Å, so either may be a shelf and no true minimum.", "top_above_the_reactants_eV": {"rev-vdW-DF2": 0.32, "r²SCAN+rVV10": 0.32, "optB88-vdW": 0.27, "RPBE": 0.31, "range": "0.05 eV, 16% of their mean size (0.05 eV without RPBE)"}, "reaction_energy_eV": {"rev-vdW-DF2": -0.61, "r²SCAN+rVV10": -0.8, "optB88-vdW": -0.7, "RPBE": -0.72, "range": "0.19 eV, 27% of their mean size (0.19 eV without RPBE)", "signs": "agree"}, "rates": {"about": "By transition-state theory, at kT/h over the highest in free energy of the top and the two sides, with no tunnelling, diffusion or count of equivalent paths. Where two fragments meet, a constant is per site, and is to be multiplied by both coverages. The adsorbate's atoms vibrate harmonically on a rigid slab, with imaginary modes and those under 50 cm⁻¹ raised to that, which understates the entropy of what is loosely bound.", "°C": [200, 300, 400], "forward": {"rev-vdW-DF2_zero_point_change_to_the_top_eV": -0.07, "rev-vdW-DF2_prefactor_over_the_top_at_300_°C_per_s": "1.1e+13", "log10_rate_constant_per_s": {"rev-vdW-DF2": [10.4, 10.9, 11.3], "r²SCAN+rVV10": [10.4, 10.9, 11.3], "optB88-vdW": [10.9, 11.3, 11.6], "RPBE": [10.5, 11.0, 11.3], "range": [0.5, 0.4, 0.3], "range_without_RPBE": [0.5, 0.4, 0.3]}}, "backward": {"rev-vdW-DF2_zero_point_change_to_the_top_eV": 0.05, "rev-vdW-DF2_prefactor_over_the_top_at_300_°C_per_s": "1.2e+12", "log10_rate_constant_per_s": {"rev-vdW-DF2": [1.7, 3.5, 4.7], "r²SCAN+rVV10": [-0.3, 1.8, 3.3], "optB88-vdW": [1.3, 3.1, 4.4], "RPBE": [0.6, 2.6, 4.0], "range": [2.0, 1.7, 1.4], "range_without_RPBE": [2.0, 1.7, 1.4]}}}, "in_rev-vdW-DF2": {"apart": {"CHOH*": "C to 1 N and 1 Ti; O to 1 Ti", "CH*": "C to 1 N and 2 Ti", "OH*": "O to 1 Ti"}, "along_the_path": {"before": {"eV_against_the_top_on_the_structures_mesh": -0.32, "parting_C1–O3_Å": 1.5, "bonded": "C to 1 N and 1 Ti; O to 1 Ti"}, "top": {"eV_against_the_top_on_the_structures_mesh": 0.0, "parting_C1–O3_Å": 1.99, "bonded": "C to 1 N and 1 Ti; O to 1 Ti"}, "after": {"eV_against_the_top_on_the_structures_mesh": -0.8, "parting_C1–O3_Å": 2.97, "bonded": "C to 1 N and 2 Ti; O to 1 Ti"}}, "at_the_top": {"bonds_to_the_slab_Å": {"C1–N(s)": [1.37], "C1–Ti(s)": [2.12], "O3–Ti(s)": [2.03]}, "own_bonds_Å": {"C1–H2": 1.1, "O3–H4": 0.97}, "bader_charge_e": -0.31, "bader_charges_e": {"C1": 0.19, "H2": 0.04, "O3": -1.06, "H4": 0.53}, "work_function_eV": {"clean": 3.17, "with_it": 3.39}, "d_band_centre_of_the_bonded_atoms_when_clean_eV": 0.79, "largest_move_of_a_slab_atom_Å": 0.22, "wavenumbers_cm-1": "294i 166 248 407 430 597 643 840 862 1067 2918 3669", "structure_Å": "C1 0.00 0.00 1.28; H2 0.55 -0.39 2.15; O3 -1.66 -0.84 1.98; H4 -2.07 -0.05 2.38; Ti(s) -0.33 1.60 -0.06; N(s) 0.15 -0.61 0.07; Ti(s) -2.12 -1.03 0.01"}}, "run_times": ["a search for a fragment's poses with the learned potential PET-MAD (100 atoms): 164 s on 16 vCPUs (Intel Xeon).", "a search for a step's saddles with the learned potential PET-MAD (100 atoms): 575 s on 16 vCPUs (AMD EPYC).", "rev-vdW-DF2 search for a saddle and its ends in our DFT code, with the learned potential PET-MAD choosing the steps (100 atoms): 328 s on 16 vCPUs (AMD EPYC).", "rev-vdW-DF2 relaxation of a slab in our DFT code (96 atoms): 72 s on 16 vCPUs (Intel Xeon).", "rev-vdW-DF2 single point on a slab in our DFT code, with a search for lower electronic states, 3 runs (96 to 100 atoms): 50 to 589 s each on 16 vCPUs (AMD EPYC, Intel Xeon).", "r²SCAN+rVV10 single point on a slab in our DFT code, with a search for lower electronic states, 2 runs (96 to 100 atoms): 131 to 453 s each on 16 vCPUs (AMD EPYC, Intel Xeon).", "optB88-vdW single point on a slab in our DFT code, with a search for lower electronic states, 2 runs (96 to 100 atoms): 48 to 105 s each on 16 vCPUs (AMD EPYC, Intel Xeon).", "RPBE single point on a slab in our DFT code, with a search for lower electronic states, 2 runs (96 to 100 atoms): 41 to 47 s each on 16 vCPUs (AMD EPYC, Intel Xeon).", "searches for saddles and their ends with a learned potential, and not DFT (100 atoms): 16 s on one shared H100.", "rev-vdW-DF2 force constants of an adsorbate by finite differences in our DFT code (100 atoms): 324 s on 16 vCPUs (AMD EPYC)."]}